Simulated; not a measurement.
{"formula": "Cu2ScTe3", "space_group": "P2_1/m", "property": "relaxed structure and formation energy", "method": {"name": "r²SCAN+rVV10", "program": "dft", "known_error": "On layered crystals in our tests, it missed measured formation enthalpies by 0.08 eV per atom and volumes by 1.9% on average. Its competing phases and elements may have used any of our builds. Put on one zero, their energies agreed within 0.13 meV per atom in nine of ten, but about one magnetic run in fifty ended in another state."}, "notes": ["A learned potential took the relaxation's first steps, and DFT finished it. No distortion of lower symmetry was looked for, except any that an order of spins or orbitals brings, so the crystal may be unstable against one.", "The values with spin–orbit coupling rest on a further run, with no atom moved. All the others leave it out.", "The hull is built from a list of measured and predicted phases of these elements, in the same method. Most of those were relaxed by a learned potential and then loosely by DFT, which in a few left the potential's cell as it was.", "In our tests the cohesive energies of 22 transition metals missed by 0.4 eV per atom on average, and a compound carries its elements' errors in proportion.", "The states at the Fermi level are averaged over about 0.1 eV.", "A label such as Cu1 counts that element's sites, in the structure's order.", "The formation energy is relative to fcc Cu, hcp Sc (ferromagnetic in r²SCAN+rVV10, unlike the real metal; the moments lower that metal by about 40 meV per Sc atom) and trigonal Te."], "caution": "Some of these results are doubtful; see the notes after them.", "values": {"formation_energy_eV_per_atom": -0.613, "energy_above_hull_meV_per_atom": 32, "cohesive_energy_eV_per_atom": 3.94, "band_gap_eV": 0.0, "states_at_fermi_level_per_eV_per_atom": 0.34, "unenhanced_sommerfeld_coefficient_mJ_per_K2_per_mol_of_atoms": 0.81, "density_g_per_cm3": 6.05, "volume_Å3_per_atom": 25.39, "magnetic_order": "none", "formation_energy_with_spin_orbit_eV_per_atom": -0.611, "band_gap_with_spin_orbit_eV": 0.0, "states_at_fermi_level_with_spin_orbit_per_eV_per_atom": 0.33, "dimensions_of_bonding": 2, "is_polar": false, "nearest_neighbours_Å": {"Cu–Te": 2.58, "Sc–Te": 2.81}, "neighbours": {"Cu1": "4 Te (2 at 2.58, 1 at 2.62 and 1 at 2.68 Å), 2 Cu at 2.77 Å and 3 Sc (2 at 2.85 and 1 at 2.90 Å) [CuTe₄ tetrahedron, angles 100 to 116°]", "Cu2": "4 Te (1 at 2.59, 2 at 2.61 and 1 at 2.65 Å), 2 Cu at 2.72 Å and 2 Sc at 3.12 Å [CuTe₄ tetrahedron, angles 94 to 117°]", "Sc": "5 Te (1 at 2.81, 2 at 2.84 and 2 at 3.02 Å) and 5 Cu (2 at 2.85, 1 at 2.90 and 2 at 3.12 Å) [1 more Te at 3.69 Å]", "Te1": "3 Cu (1 at 2.59 and 2 at 2.61 Å) and 1 Sc at 2.81 Å", "Te2": "3 Cu (2 at 2.58 and 1 at 2.68 Å) and 2 Sc at 3.02 Å", "Te3": "2 Cu at 2.62 and 2.65 Å and 2 Sc at 2.84 Å"}, "shortest_distances_of_other_pairs_Å": {"Sc–Sc": 3.97}, "lowest_mixture_of_other_formulas": [{"formula": "Cu5Te4", "space_group": "Pmm2", "share_of_atoms": 0.469, "formation_energy_eV_per_atom": -0.076, "structure_is_from": "our own calculations"}, {"formula": "Sc2Te3", "space_group": "Fddd", "share_of_atoms": 0.417, "formation_energy_eV_per_atom": -1.442, "structure_is_from": "the Materials Project"}, {"formula": "Cu7Te4", "space_group": "P-3m1", "share_of_atoms": 0.115, "formation_energy_eV_per_atom": -0.071, "structure_is_from": "OQMD"}], "energy_above_that_mixture_meV_per_atom": 32}, "structure": {"cell": {"a": 7.519, "b": 3.97, "c": 10.538, "beta": 104.38}, "sites": [["Cu", "2e", 0.0463, 0.25, 0.4221], ["Cu", "2e", 0.5829, 0.25, 0.0821], ["Sc", "2e", 0.2111, 0.25, 0.702], ["Te", "2e", 0.5846, 0.25, 0.8366], ["Te", "2e", 0.7336, 0.25, 0.5011], ["Te", "2e", 0.945, 0.25, 0.1656]], "relaxed_in": "r²SCAN+rVV10", "before_relaxation": {"source": "a calculated one from the Alexandria database", "space_group": "P2_1/m", "cell": {"a": 7.695, "b": 4.008, "c": 10.923, "beta": 106.69}, "sites": [["Cu", "2e", 0.0461, 0.25, 0.4258], ["Cu", "2e", 0.5818, 0.25, 0.0825], ["Sc", "2e", 0.2113, 0.25, 0.7021], ["Te", "2e", 0.585, 0.25, 0.8424], ["Te", "2e", 0.7325, 0.25, 0.4931], ["Te", "2e", 0.9433, 0.25, 0.1737]]}}, "notes_on_the_results": {"notes": ["Through its 4 Te, Cu1 shares edges with 2 Cu and 3 Sc, and corners with 3 Cu (Cu–Te–Cu 100 to 111°) and 2 Sc. Through its 4 Te, Cu2 shares edges with 2 Cu and 2 Sc, and corners with 3 Cu (Cu–Te–Cu 99 to 111°) and 1 Sc. Through its 5 Te, Sc shares edges with 5 Cu and 2 Sc, and corners with 3 Cu.", "The strongest bonds, judged by their lengths, form layers, and the shortest contact between those is Te–Te at 3.96 Å.", "Another structure of this formula, one from Alexandria in space group C2/m, lies 23 meV per atom below the crystal. That structure has a formation energy of −0.635 eV per atom and 24.6 Å³ per atom, and is listed with 12 atoms in its primitive cell. On its own mesh of k-points, that structure's gap is zero in r²SCAN+rVV10.", "No lower state came from starting with parallel or opposed spins."]}, "run_times": {"relaxation_and_ground_state": ["The learned potential PET-MAD, first guess at the structure, which DFT may not use (12 atoms): 17 s on 4 vCPUs (AMD EPYC).", "r²SCAN+rVV10 single point (12 atoms, 30 k-points, spin-polarised): 43 s on 4 vCPUs (Intel Xeon).", "r²SCAN+rVV10 single point, 11 runs (light settings): from 4 s (12 atoms, 120 k-points) to 40 s (24 atoms, 60 k-points, spin-polarised) on 16 vCPUs, summing to 3.0 min.", "r²SCAN+rVV10 relaxation, 2 runs (12 atoms): 20 s (120 k-points, 7 steps) and 40 s (320 k-points, 5 steps) on 16 vCPUs (Intel Xeon).", "r²SCAN+rVV10 single point with band energies (12 atoms, 144 k-points, bands at 234 k-points): 29 s on 16 vCPUs (Intel Xeon).", "r²SCAN+rVV10 single point with density of states (12 atoms, 70 k-points, 560-point k-mesh for the density of states): 13 s on 16 vCPUs (AMD EPYC).", "r²SCAN+rVV10+SOC single point with density of states (12 atoms, 70 k-points, 560-point k-mesh for the density of states): 44 s on 16 vCPUs (AMD EPYC).", "Together these used 91 vCPU-minutes."]}}